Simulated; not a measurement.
{"step": "Ru(C6H6)(chd)* → Ru(cyclo[CH2CHCHCHCHCH])(C6H6)* + H*", "abbreviations": {"chd": "1,3-cyclohexadiene, C6H8", "C6H6": "benzene, C6H6"}, "face": "CsCl-type RuSi(110)", "about": "Part of a network of reactions for the thermal atomic layer deposition of RuSi on itself. The slab was cut from the crystal at rev-vdW-DF2's lattice (a = 2.931 Å), and is 6.3 Å thick, with its lowest 50% of atoms held and Ru and Si outermost. In rev-vdW-DF2 it had the lowest surface energy of 8 endings of 5 low-index faces that aren't polar, each in its smallest cell, at chemical potentials midway between those of the film's equilibria with its two neighbouring solids. In rev-vdW-DF2's tests of this slab with Cl, CO and an adatom, a finer k-mesh than the energies' moved an energy of adsorption by up to 0.03 eV (1.5%), a wider cell (where the site was the same) by 0.02 eV (1.1%), and more held layers by 0.04 eV (2.2%), where the percentages are of those energies' mean size. The film is taken to be this form of the crystal, though it may grow in another, or be amorphous.", "method": "Plane-wave PAW DFT in our DFT code. rev-vdW-DF2 made the structures and vibrations, from starts that learned potentials proposed, and r²SCAN+rVV10, optB88-vdW and RPBE are single points on those structures. optB88-vdW is close kin to rev-vdW-DF2, so their agreement shows little, and RPBE has no dispersion, so it binds large fragments too weakly. A star marks what is adsorbed. Each fragment is alone in its cell on a clean face, where a film that grows is crowded and rough. Energies are electronic, with no zero-point energy unless they say so. The slab is Ru56Si56, with its lowest 56 atoms held, in a cell of 1.70 nm² by 27.5 Å, with a dipole correction. Its k-mesh is 2×2 shifted for structures and 3×3 for energies, which are extrapolated from a Gaussian smearing of 0.2 eV. Each energy had a search for lower electronic states. rev-vdW-DF2's also tested for a magnet, and the other methods have spin only where it found one. Wavenumbers are with the slab held still, so by the reduced mass the stretch of a bond to one of its atoms is too low, by up to about half where that atom is much the lighter. Reactants and products are each at their lowest found, and apart, from runs that aren't among those timed here. For a metal complex that any cycle doses, a whole silane, H2, O2, O3 and N2O, that is only among the forms in which it lands from the gas. Free molecules and solids were relaxed in rev-vdW-DF2 too, in cells and meshes of their own, and each method has one cutoff for them and the slab. Atoms count as bonded within 1.22 times the sum of their covalent radii plus 0.1 Å, and hollows of different stacking aren't told apart.", "search": "The learned potential PET-MAD began 18 scans and 40 guesses with the bonds half made, and refined the lowest, which it also tried at 24 other places. Another learned potential climbed from 32 copies of the lowest tops. DFT tried 3 of the lowest paths, and a lower one may exist. Moves between sites and conformers are taken to be faster than the step. One calculator jumped between all these structures, which is the likely cause of any warning on its trajectory's energy.", "known_errors": ["Against 15 barriers of small molecules on Ru, Rh, Ir and NiAl, derived from measurements (three are those of functionals that match molecular beams, one of them RPBE), the mean absolute error was 0.41 eV (46% of the mean size) in rev-vdW-DF2, 0.50 (55%) in r²SCAN+rVV10, 0.35 (39%) in optB88-vdW and 0.16 (18%) in RPBE. On average rev-vdW-DF2 put the 7 from the gas 0.56 eV (77%) too low, the 5 splittings on the surface 0.29 eV (31%) too low and the 3 recombinations 0.28 eV (22%) too high. In rev-vdW-DF2, 29 differences between them of over 0.2 eV (0.87 on average) were 58% off, and 86% had the right sign. So rev-vdW-DF2 missed our pass mark (0.2 eV and 25%, with differences under 50% off and 85% right in sign). RPBE met it. Trends between faces are barely tested. No measured case had a halogen, a precursor or a large ligand, or was on Mo or a silicide.", "In all 26 whole reactions that were checked against tabulated enthalpies (of metal halides, carbonyls and RuO₄), all four methods put the way from the gaseous precursor to the film too far uphill, by a mean 1.6 to 1.9 eV a molecule (47% to 57% of the mean size). Their spread doesn't show this error, and how it's shared among the steps is unknown.", "A random 162 steps were searched again on PET-MAD alone, about three times as hard and from another seed. In rev-vdW-DF2 its top was over 0.1 eV lower (about 14% of a typical barrier) in 24, and that much higher in 11. Only 10 of the lower ones were converged saddles that lead to the products, and those were at most 0.5 eV lower.", "As a test of the program alone, VASP made r²SCAN+rVV10 single points on the same structures for 1099 steps of smaller fragments without spin. Its barriers differed from our DFT code's by a mean 0.004 eV (0.6% of their mean size), and by at most 0.03."], "outcome": "The top is a saddle that was converged on DFT's forces, with a negative curvature along its mode. DFT relaxations from its two sides gave the structures before and after it. Those could stop at 0.05 eV/Å, so either may be a shelf and no true minimum.", "top_above_the_reactants_eV": {"rev-vdW-DF2": 0.58, "r²SCAN+rVV10": 0.62, "optB88-vdW": 0.59, "RPBE": 0.45, "range": "0.17 eV, 30% of their mean size (0.04 eV without RPBE)"}, "top_above_the_free_molecule_eV": {"rev-vdW-DF2": -0.26, "r²SCAN+rVV10": -0.37, "optB88-vdW": -0.33, "RPBE": 0.9, "range": "1.27 eV, 273% of their mean size (0.11 eV without RPBE)", "signs": "differ, but only by RPBE's"}, "reaction_energy_eV": {"rev-vdW-DF2": -0.71, "r²SCAN+rVV10": -0.67, "optB88-vdW": -0.46, "RPBE": 0.91, "range": "1.62 eV, 236% of their mean size (0.25 eV without RPBE)", "signs": "differ, but only by RPBE's"}, "rates": {"about": "By transition-state theory, at kT/h over the highest in free energy of the top and the two sides, with no tunnelling, diffusion or count of equivalent paths. Where two fragments meet, a constant is per site, and is to be multiplied by both coverages. The adsorbate's atoms vibrate harmonically on a rigid slab, with imaginary modes and those under 50 cm⁻¹ raised to that, which understates the entropy of what is loosely bound.", "°C": [200, 300, 400], "forward": {"rev-vdW-DF2_zero_point_change_to_the_top_eV": -0.1, "rev-vdW-DF2_prefactor_over_the_top_at_300_°C_per_s": "5.1e+12", "log10_rate_constant_per_s": {"rev-vdW-DF2": [7.6, 8.5, 9.2], "r²SCAN+rVV10": [7.1, 8.1, 8.9], "optB88-vdW": [7.5, 8.4, 9.1], "RPBE": [3.0, 4.5, 5.6], "range": [4.6, 4.0, 3.6], "range_without_RPBE": [0.5, 0.4, 0.3]}}, "backward": {"rev-vdW-DF2_zero_point_change_to_the_top_eV": 0.05, "rev-vdW-DF2_prefactor_over_the_top_at_300_°C_per_s": "4.3e+14", "log10_rate_constant_per_s": {"rev-vdW-DF2": [0.3, 2.8, 4.6], "r²SCAN+rVV10": [0.2, 2.8, 4.6], "optB88-vdW": [2.9, 4.9, 6.4], "RPBE": [13.0, 13.1, 13.1], "range": [12.8, 10.3, 8.5], "range_without_RPBE": [2.7, 2.1, 1.8]}}, "from_the_gas": {"about": "Of an ideal gas that is trapped at every collision, and then either leaves or takes this step, on 15 sites a nm².", "collisions_per_site_and_s_at_10_Pa": [5000.0, 4600.0, 4200.0], "log10_chance_per_collision": {"rev-vdW-DF2": [-1.5, -2.0, -2.3], "r²SCAN+rVV10": [-0.5, -1.1, -1.5], "optB88-vdW": [-0.9, -1.5, -1.9], "RPBE": [-19.8, -17.4, -15.6], "range": [19.3, 16.3, 14.1], "range_without_RPBE": [1.0, 0.9, 0.8]}}}, "in_rev-vdW-DF2": {"apart": {"Ru(C6H6)(chd)*": "C to 1 Ru; H to 1 Ru", "Ru(cyclo[CH2CHCHCHCHCH])(C6H6)*": "Ru to 2 Ru and 2 Si; C to 1 Ru (×6)", "H*": "H to 1 Ru"}, "along_the_path": {"before": {"eV_against_the_top_on_the_structures_mesh": -0.5, "parting_C8–H10_Å": 1.13, "bonded": "no bond to the slab"}, "top": {"eV_against_the_top_on_the_structures_mesh": 0.0, "parting_C8–H10_Å": 1.69, "bonded": "H to 1 Ru"}, "after": {"eV_against_the_top_on_the_structures_mesh": -0.31, "parting_C8–H10_Å": 2.92, "bonded": "H to 1 Ru"}}, "at_the_top": {"bonds_to_the_slab_Å": {"H10–Ru(s)": [1.71]}, "own_bonds_Å": {"Ru1–C2": 2.16, "Ru1–C4": 2.18, "C2–C4": 1.43, "Ru1–C6": 2.18, "C4–C6": 1.43, "Ru1–C8": 2.49, "C6–C8": 1.43, "C8–C11": 1.52, "Ru1–C14": 2.21, "C2–C14": 1.43, "C11–C14": 1.51, "Ru1–C16": 2.25, "Ru1–C18": 2.23, "C16–C18": 1.42, "Ru1–C20": 2.24, "C18–C20": 1.42, "Ru1–C22": 2.22, "C20–C22": 1.42, "Ru1–C24": 2.22, "C22–C24": 1.43, "Ru1–C26": 2.23, "C16–C26": 1.42, "C24–C26": 1.42}, "bader_charge_e": 0.42, "bader_charges_e": {"Ru1": 0.66, "C2": -0.1, "C4": -0.09, "C6": -0.09, "C8": -0.05, "C11": 0.08, "C14": -0.1, "C16": -0.06, "C18": -0.08, "C20": -0.07, "C22": -0.07, "C24": -0.08, "C26": -0.06}, "work_function_eV": {"clean": 5.13, "with_it": 3.32}, "d_band_centre_of_the_bonded_atoms_when_clean_eV": -1.32, "largest_move_of_a_slab_atom_Å": 0.1, "wavenumbers_cm-1": "519i 23 30 41 44 54 82 99 130 152 236 292 317 349 351 360 392 418 419 468 528 558 585 601 609 623 654 787 791 832 856 869 878 890 904 921 927 928 944 954 969 993 995 1000 1003 1005 1031 1076 1112 1128 1130 1131 1135 1178 1275 1297 1315 1365 1374 1387 1416 1421 1425 1426 1444 1484 1488 1493 2904 2996 3003 3011 3048 3055 3062 3076 3085 3092 3098 3099 3104", "structure_Å": "Ru1 0.00 0.00 4.82; C2 1.61 -1.18 5.65; H3 1.58 -1.49 6.70; C4 0.94 -1.96 4.65; H5 0.44 -2.90 4.90; C6 0.81 -1.39 3.35; H7 0.12 -1.84 2.63; C8 1.62 -0.28 2.95; H9 1.19 0.45 2.26; H10 2.47 -0.87 1.62; C11 2.76 0.15 3.84; H12 3.05 1.19 3.60; H13 3.66 -0.48 3.69; C14 2.17 0.05 5.22; H15 2.52 0.75 5.99; C16 -2.24 -0.16 4.75; H17 -2.84 -1.04 4.49; C18 -1.81 0.72 3.73; H19 -2.06 0.51 2.68; C20 -1.00 1.85 4.03; H21 -0.64 2.49 3.22; C22 -0.59 2.07 5.37; H23 0.08 2.89 5.61; C24 -1.01 1.18 6.41; H25 -0.66 1.33 7.43; C26 -1.83 0.06 6.09; H27 -2.12 -0.64 6.88; Ru(s) 2.58 -1.00 -0.09"}}, "notes": ["Ru(C6H6)(chd)* is taken as it lands from the gas, with no full bond from its Ru to the slab. A form with one may be much lower, and may be the one in which it lands on another face.", "Whatever has over nine atoms other than H is in a wider cell than the rest. Each energy is taken against its own cell's clean slab.", "In RPBE the reactant lies above the free molecule at this structure, so that method's rates here mean little.", "In RPBE the top lies below the reactants or the products, so the barrier is only the rise to the higher of those."], "run_times": ["a search for a fragment's poses with the learned potential PET-MAD (139 atoms): 404 s on 16 vCPUs (AMD EPYC).", "a search for a step's saddles with the learned potential PET-MAD (139 atoms): 2,818 s on 16 vCPUs (Intel Xeon).", "rev-vdW-DF2 search for a saddle and its ends in our DFT code, with the learned potential PET-MAD choosing the steps, 2 runs (139 atoms): 1,271 to 1,700 s each on 16 vCPUs (AMD EPYC, Intel Xeon).", "rev-vdW-DF2 relaxation of a slab in our DFT code (112 atoms): 51 s on 16 vCPUs (AMD EPYC).", "rev-vdW-DF2 single point on a slab in our DFT code, with a search for lower electronic states, 3 runs (112 to 139 atoms): 35 to 560 s each on 16 vCPUs (AMD EPYC).", "r²SCAN+rVV10 single point on a slab in our DFT code, with a search for lower electronic states, 2 runs (112 to 139 atoms): 280 to 281 s each on 16 vCPUs (AMD EPYC).", "optB88-vdW single point on a slab in our DFT code, with a search for lower electronic states, 2 runs (112 to 139 atoms): 97 to 98 s each on 16 vCPUs (AMD EPYC).", "RPBE single point on a slab in our DFT code, with a search for lower electronic states, 2 runs (112 to 139 atoms): 56 to 499 s each on 16 vCPUs (AMD EPYC, Intel Xeon).", "searches for saddles and their ends with a learned potential, and not DFT (139 atoms): 30 s on one shared H100.", "rev-vdW-DF2 force constants of an adsorbate by finite differences in our DFT code, 5 runs (139 atoms): 767 to 1,165 s each on 16 vCPUs (AMD EPYC, Intel Xeon)."]}